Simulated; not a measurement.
{"formula": "K2Ge(IO3)6", "space_group": "R-3", "property": "electronic permittivity and Born charges", "method": {"name": "HSE06 perturbation theory, with the ions held, on the structure from r²SCAN", "program": "dft", "known_error": "In our tests of HSE06 on 19 crystals without moments, the electronic permittivity was typically 2% from the measured one, and at worst 35% too low."}, "notes": ["The indices and the reflectance, at normal incidence, hold well below the gap and above the vibrations, and the polarisability is by Clausius and Mossotti's relation. A single permittivity is a mean over directions, and the single index and the reflectance follow from the mean electronic permittivity. The principal indices are listed lowest first, and the birefringence is their spread.", "Tensors have x along a and y in the plane of a and b, and a Born tensor is that of the atom at its site's listed position, with a row for each direction of the field. An element's sites are numbered in the structure's order.", "The structure's stability wasn't tested in HSE06.", "The values leave out spin–orbit coupling.", "The remaining notes are on the crystal's structure and ground state.", "The gap in r²SCAN is typically 20 to 30% too narrow, by our tests."], "structure": {"cell": {"a": 11.167, "c": 11.394}, "sites": [["K", "6c", 0, 0, 0.3244], ["Ge", "3a", 0, 0, 0], ["I", "18f", 0.0208, 0.4104, 0.7742], ["O", "18f", 0.0532, 0.5716, 0.3611], ["O", "18f", 0.0641, 0.5362, 0.1205], ["O", "18f", 0.0794, 0.1556, 0.1013]], "relaxed_in": "r²SCAN", "starting_structure": "a measured one from the Crystallography Open Database"}, "values": {"electronic_permittivity": 3.71, "refractive_index": 1.93, "principal_refractive_indices": [1.922, 1.922, 1.932], "birefringence": 0.01, "reflectance_below_the_gap": 0.1, "electronic_polarisability_Å3_per_formula_unit": 46.4, "electronic_permittivity_tensor": [[3.69, 0, 0], [0, 3.69, 0], [0, 0, 3.73]], "born_charges_e": [{"site": "K", "mean": 1.3, "tensor": [[1.36, -0.01, 0], [0.01, 1.36, 0], [0, 0, 1.18]]}, {"site": "Ge", "mean": 5.1, "tensor": [[5.63, -0.99, 0], [0.99, 5.63, 0], [0, 0, 4.03]]}, {"site": "I", "mean": 4.14, "tensor": [[3.71, 1.18, -0.3], [0.75, 4.41, 0.24], [-0.05, -0.82, 4.3]]}, {"site": "O1", "mean": -1.66, "tensor": [[-1.03, 0.07, -0.22], [-0.11, -1.4, -0.46], [-0.68, 0.26, -2.55]]}, {"site": "O2", "mean": -1.81, "tensor": [[-1.96, 1.08, 0.64], [0.8, -1.98, -0.42], [0.88, -0.59, -1.48]]}, {"site": "O3", "mean": -1.96, "tensor": [[-1.53, 0.4, 0.14], [0.95, -3.0, -0.64], [0.34, -0.49, -1.33]]}]}, "ground_state": {"method": "r²SCAN", "program": "dft", "energy_above_hull_meV_per_atom": 0, "magnetic_order": "none"}, "run_times": {"this_property": ["HSE06 single point (27 atoms, 2×2×2 k-mesh): 10 s on 16 vCPUs (Intel Xeon).", "HSE06 DFPT permittivity and Born charges with their ground state (27 atoms, 2×2×2 k-mesh, further k-points of its own for the field's response): 2.3 min on 16 vCPUs (Intel Xeon).", "Together these used 39 vCPU-minutes."]}}